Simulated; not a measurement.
{"guest": "S", "face": "C49-TiSi₂(021)", "about": "S in place of Ti, from the face inwards. That bears on whether it gathers at the face of a growing film of TiSi2, or is buried in it. The face was cut from the crystal with a = 3.54, b = 13.59, c = 3.57 Å, with Si outermost. By rev-vdW-DF2's static energies this ending would take up more Si even at the film's Si-poor limit, so the real face would probably be partly covered.", "method": "Plane-wave PAW DFT in VASP 6.6.1, with its usual datasets at 450 eV. rev-vdW-DF2 made the structures, from the proposals of the learned potential PET-MAD. RPBE, BEEF-vdW and r²SCAN+rVV10 are single points on those, with all lengths scaled to each one's own lattice. The face is an ideal one, in a small cell with no other defect, and energies are electronic unless they say otherwise. The slab is Ti24Si48, 11.8 Å thick with its lowest 24 atoms held, in a cell of 0.81 nm² by 25.3 Å. Its k-mesh is 2×2 shifted for structures and 4×4 shifted for energies, which are extrapolated from a Gaussian smearing of 0.2 eV, and have a dipole correction. The slab's runs have no spin, and each state was tested for a magnet from one start in rev-vdW-DF2. Against rev-vdW-DF2's, lengths are +0.8% in RPBE, -0.1% in BEEF-vdW, -0.4% in r²SCAN+rVV10. The guest is counted from H2S less H2, in the gas, and the atom that it replaces from solid Ti, which needn't be in equilibrium with this compound.", "search": "One Ti atom was replaced in each of 4 of its planes. At each site, PET-MAD relaxed 32 starts up to 1.5 Å off the site, and DFT the lowest one or two that stayed within 2.4 Å of it and left the other atoms on theirs. Any structure in which whole planes of the film had slid was set aside, even if lower, since these values are for the unfaulted film. The guest may be lower between the atoms, on top of the face, or where a neighbour has filled the site, none of which is sought here, and nor is any barrier.", "known_errors": ["Our check against measurements, mostly quoted ones, had only lone atoms in pure metals, with no halogen and only two on a lattice site. It added the interstitials' zero-point energies. For the deepest H's energy against the enthalpy of solution in the bulk, in 14 cases (H), rev-vdW-DF2 was off by a mean 0.11 eV (24% of their mean size), and by 21% in the changes between them, which met our mark. The first figure is 42% in RPBE, 52% in BEEF-vdW and 23% in r²SCAN+rVV10. For the face's state against the deepest, beside the enthalpy of segregation, in 15 cases (C, S, Si and H), rev-vdW-DF2 was off by a mean 0.29 eV (23% of their mean size), and by 56% in the changes between them, which missed our mark. The first figure is 25% in RPBE, 25% in BEEF-vdW and 30% in r²SCAN+rVV10. Those on a lattice site were off by 0.70 eV (50%) and 0.75 eV (79%), against measurements that we had marked beforehand as weak.", "In random samples, the differences between a case's states and tops moved by a mean 0.01 eV (1% of their mean size) and at most 0.10 eV, in 174 cases, with two more k-points each way in rev-vdW-DF2. Lone atoms' formation energies then moved by a mean 0.01 eV (1% of their mean size) and at most 0.14 eV, in 171 cases. The Bader charges' grid wasn't tested.", "Our DFT code, a second code with its own datasets, differed on the energies between states and tops by a mean 0.02 eV (1% of their mean size) and at most 0.14 eV, in 122 cases, and in r²SCAN+rVV10 by a mean 0.02 eV (1% of their mean size) and at most 0.15 eV, in 122 cases. It didn't repeat the formation energies.", "On lattice sites, a larger slab moved those differences in rev-vdW-DF2 by a mean 0.11 eV (13% of their mean size) and at most 0.53 eV, in 18 cases, and the formation energies by a mean 0.09 eV (5% of their mean size) and at most 0.59 eV, in 20 cases.", "Between the atoms, a larger slab moved those differences in rev-vdW-DF2 by a mean 0.08 eV (4% of their mean size) and at most 0.37 eV, in 9 cases, and the formation energies by a mean 0.05 eV (4% of their mean size) and at most 0.20 eV, in 9 cases.", "With three times the starts, on the same potential, 1 of 119 states and 1 of 15 tops were new or over 0.05 eV lower."], "sites": [{"site_under_the_outermost_atoms_Å": 1.0, "the_guest_lies": "beside or over the vacancy, rather than in it", "formation_energy_eV": {"rev-vdW-DF2": 1.83, "RPBE": 2.19, "BEEF-vdW": 1.97, "r²SCAN+rVV10": 2.14, "range": "0.36 eV, 18% of their mean size", "signs": "agree"}, "energy_over_that_at_4.5_Å_eV": {"rev-vdW-DF2": -1.87, "RPBE": -2.04, "BEEF-vdW": -2.15, "r²SCAN+rVV10": -2.07, "range": "0.28 eV, 14% of their mean size", "signs": "agree"}, "in_rev-vdW-DF2": {"move_off_the_site_Å": 2.05, "height_over_the_clean_face's_outermost_atoms_Å": 0.87, "nearest_neighbours_Å": {"Si": [2.21, 2.44, 2.44]}, "bader_charge_e": -1.09, "largest_move_of_a_film_atom_Å": 0.66, "it_and_its_neighbours_Å": "S 0.00 0.00 0.87; Si -1.43 0.99 -0.51; Si 0.70 -2.20 0.08; Si 2.31 0.12 0.08"}}, {"site_under_the_outermost_atoms_Å": 1.3, "the_guest_lies": "beside or over the vacancy, rather than in it", "formation_energy_eV": {"rev-vdW-DF2": 1.97, "RPBE": 2.35, "BEEF-vdW": 2.18, "r²SCAN+rVV10": 2.28, "range": "0.38 eV, 17% of their mean size", "signs": "agree"}, "energy_over_that_at_4.5_Å_eV": {"rev-vdW-DF2": -1.72, "RPBE": -1.88, "BEEF-vdW": -1.94, "r²SCAN+rVV10": -1.93, "range": "0.22 eV, 12% of their mean size", "signs": "agree"}, "in_rev-vdW-DF2": {"move_off_the_site_Å": 2.14, "height_over_the_clean_face's_outermost_atoms_Å": 0.71, "nearest_neighbours_Å": {"Si": [2.26, 2.38, 2.43]}, "bader_charge_e": -1.07, "largest_move_of_a_film_atom_Å": 0.49, "it_and_its_neighbours_Å": "S 0.00 0.00 0.71; Si 0.01 -1.96 -0.40; Si -2.28 0.19 0.08; Si 1.90 1.05 -0.38"}}, {"site_under_the_outermost_atoms_Å": 4.2, "the_guest_lies": "beside or over the vacancy, rather than in it", "formation_energy_eV": {"rev-vdW-DF2": 4.13, "RPBE": 4.65, "BEEF-vdW": 4.51, "r²SCAN+rVV10": 4.67, "range": "0.54 eV, 12% of their mean size", "signs": "agree"}, "energy_over_that_at_4.5_Å_eV": {"rev-vdW-DF2": 0.44, "RPBE": 0.41, "BEEF-vdW": 0.4, "r²SCAN+rVV10": 0.46, "range": "0.06 eV, 14% of their mean size", "signs": "agree"}, "in_rev-vdW-DF2": {"move_off_the_site_Å": 0.99, "height_over_the_clean_face's_outermost_atoms_Å": -3.49, "nearest_neighbours_Å": {"Si": [2.2, 2.32, 2.32, 2.66, 2.66], "Ti": [2.54]}, "bader_charge_e": -1.3, "largest_move_of_a_film_atom_Å": 0.33, "it_and_its_neighbours_Å": "S 0.00 0.00 -3.49; Si -1.81 1.25 -3.42; Si -0.51 -1.89 -2.26; Si 1.59 1.15 -2.26; Ti -0.72 0.50 -1.11; Si -1.90 -0.90 -5.12; Si 0.18 2.10 -5.12"}}, {"site_under_the_outermost_atoms_Å": 4.5, "the_guest_lies": "beside or over the vacancy, rather than in it", "formation_energy_eV": {"rev-vdW-DF2": 3.7, "RPBE": 4.23, "BEEF-vdW": 4.11, "r²SCAN+rVV10": 4.21, "range": "0.53 eV, 13% of their mean size", "signs": "agree"}, "in_rev-vdW-DF2": {"move_off_the_site_Å": 1.22, "height_over_the_clean_face's_outermost_atoms_Å": -3.27, "nearest_neighbours_Å": {"Si": [2.36, 2.38, 2.38, 2.45, 2.45], "Ti": [2.79]}, "bader_charge_e": -1.21, "largest_move_of_a_film_atom_Å": 0.83, "it_and_its_neighbours_Å": "S 0.00 0.00 -3.27; Si 0.49 -0.34 -1.00; Si 2.28 0.66 -3.48; Si 0.18 -2.37 -3.48; Si -0.37 2.42 -3.19; Si -2.40 -0.51 -3.19; Ti -1.65 1.14 -1.33"}}], "doubts": ["Some of these results are doubtful; see the notes after them."], "notes_on_the_results": {"doubts": ["The state at 1.0 Å isn't the lowest that was found. A structure with the guest over 2.4 Å from the site lies 0.41 eV lower, in rev-vdW-DF2 on the structures' mesh, and such structures weren't sought for themselves.", "The state at 1.3 Å isn't the lowest that was found. A structure with the guest over 2.4 Å from the site lies 0.73 eV lower, in rev-vdW-DF2 on the structures' mesh, and such structures weren't sought for themselves.", "The state at 4.5 Å isn't the lowest that was found. A structure with one of the film's atoms moved by over 1.5 Å lies 0.08 eV lower, in rev-vdW-DF2 on the structures' mesh, and such structures weren't sought for themselves."]}, "run_times": ["rev-vdW-DF2 single points on a crystal at several volumes in VASP, 2 runs (2 to 6 atoms): 539 to 1,139 s each on 16 vCPUs (AMD EPYC).", "RPBE single points on a crystal at several volumes in VASP, 2 runs (2 to 6 atoms): 63 to 303 s each on 16 vCPUs (AMD EPYC, Intel Xeon).", "BEEF-vdW single points on a crystal at several volumes in VASP, 2 runs (2 to 6 atoms): 542 to 1,017 s each on 16 vCPUs (AMD EPYC).", "r²SCAN+rVV10 single points on a crystal at several volumes in VASP, 2 runs (2 to 6 atoms): 160 to 1,072 s each on 16 vCPUs (AMD EPYC).", "a search with the learned potential PET-MAD, 5 runs (72 atoms): 45 to 79 s each on 16 vCPUs (AMD EPYC, Intel Xeon).", "rev-vdW-DF2 relaxation of a slab in VASP, with the learned potential PET-MAD choosing the steps, 13 runs (72 atoms): 470 to 1,259 s each on 16 vCPUs (AMD EPYC, Intel Xeon).", "rev-vdW-DF2 single point on a slab in VASP, with Bader's charges by critic2, 6 runs (72 atoms): 840 to 1,016 s each on 16 vCPUs (AMD EPYC, Intel Xeon).", "RPBE, BEEF-vdW and r²SCAN+rVV10 single points on a slab in VASP, 5 runs (72 atoms): 4,184 to 7,168 s each on 16 vCPUs (AMD EPYC, Intel Xeon).", "rev-vdW-DF2 test for spin in VASP, 5 runs (72 atoms): 1,001 to 1,323 s each on 16 vCPUs (AMD EPYC, Intel Xeon).", "rev-vdW-DF2 relaxation of a molecule, and its single points in four functionals, in VASP, 2 runs (2 to 3 atoms): 132 to 206 s each on 16 vCPUs (AMD EPYC)."]}